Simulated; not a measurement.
{"formula": "MgGeAs2", "space_group": "I-42d", "property": "Pockels effect", "method": {"name": "r²SCAN perturbation theory for χ⁽²⁾, the Raman tensors, the Born charges and the vibrations at Γ, in a clamped cell at 0 K and at low optical frequency", "program": "The DFT code, with our own scripts for combining those by Veithen, Gonze and Ghosez's formula", "known_error": "In our tests on three crystals whose gaps in r²SCAN are under 1.5 eV, CdSe's r was 0.9 times the measured one, GaAs's 1.4 times, and CuCl's had the wrong sign."}, "notes": ["r is in Voigt's notation, with x, y and z along a, b and c. Symmetry gives the entries that aren't listed, and all change sign in the inverted crystal.", "Each largest value is over all polarisations of the light and directions of the field. The field's sense, which isn't given, is the one that makes r positive, and its parts' signs follow that.", "A field E changes the refractive index n by −n³rE/2.", "The remaining notes are on the crystal's structure and ground state.", "The gap in r²SCAN is typically 20 to 30% too narrow, by our tests."], "caution": "Some of these results are doubtful; see the notes after them.", "structure": {"cell": {"a": 5.963, "c": 11.097}, "sites": [["Mg", "4a", 0, 0, 0], ["Ge", "4b", 0, 0, 0.5], ["As", "8d", 0.2753, 0.25, 0.125]], "relaxed_in": "r²SCAN", "starting_structure": "a calculated one from the Materials Project"}, "values": {"largest_r_pm_per_V": 4.87, "largest_n3r_pm_per_V": 154, "largest_n3r_over_the_permittivity_along_the_field_pm_per_V": 12.7, "of_the_largest_r": {"light_polarised": "at θ = 57° from z and φ = 45° from x", "field": "at θ = 51° from z and φ = 45° from x", "electrons_part_pm_per_V": 5.87, "ions_part_pm_per_V": -1.0, "clamped_permittivity_along_the_field": 12.2, "vibrations_that_give_most": [{"frequency_cm-1": 293, "part_pm_per_V": -0.58, "kinetic_energy": "63% on Mg and 29% on As"}, {"frequency_cm-1": 259, "part_pm_per_V": -0.23, "kinetic_energy": "57% on As and 43% on Ge"}, {"frequency_cm-1": 277, "part_pm_per_V": -0.19, "kinetic_energy": "68% on Mg and 31% on As"}]}, "r_pm_per_V": {"r63": -4.4, "r41": -4.11}, "electrons_parts_pm_per_V": {"r63": -5.38, "r41": -4.91}, "ions_parts_pm_per_V": {"r63": 0.97, "r41": 0.8}, "refractive_indices_for_light_polarised": {"across c": 3.118, "along c": 3.262}}, "ground_state": {"method": "r²SCAN", "program": "dft", "energy_above_hull_meV_per_atom": 8, "magnetic_order": "none"}, "notes_on_the_results": {"notes": ["The electrons' response keeps r²SCAN's own gap, which is about 1.2 eV on its k-mesh, though a mesh can miss the band edges. The cell is clamped, as above its acoustic resonances, so the part that a piezoelectric strain adds is left out.", "The product n³r is largest for about the same light and field as r.", "The ratio of n³r to the clamped permittivity along the field is largest for about the same light and field as n³r.", "The k-points, the basis and the real-space grids leave an error of up to about 7% of the largest entry of χ⁽²⁾ or of the Raman tensors. That is the program's own bound, whose part from the k-points was 2 to 25 times the true error in our tests."]}, "run_times": {"this_property": ["r²SCAN DFPT Raman tensors and χ⁽²⁾ with their ground state (8 atoms, 4×4×4 k-mesh, 640-point k-mesh for the field's response in a reduced basis): 26 min on 16 vCPUs (AMD EPYC).", "r²SCAN DFPT Γ-point phonons, permittivity and Born charges with their ground state (8 atoms, 147 k-points, 256-point k-mesh for the field's response in a reduced basis): 9.6 min on 16 vCPUs (AMD EPYC).", "r²SCAN DFPT permittivity and Born charges with their ground state (8 atoms, 432 k-points, 1,176-point k-mesh for the field's response in a reduced basis): 21 min on 16 vCPUs (AMD EPYC).", "Together these used 15 vCPU-hours."]}}